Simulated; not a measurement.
{"formula": "Sr2Bi2O2Se3", "space_group": "C2/m", "property": "point defect", "of": {"defect": "N on Se's site", "site": ["Se", "2a", 0, 0, 0]}, "method": {"name": "r²SCAN supercell at one k-point, searched from several starting structures in PBEsol, relaxed in VASP, given its energies by single points in our DFT code, corrected for its size, and set against HSE06's band edges", "program": "VASP 6.6.1 for the supercells' structures, with our DFT code for their energies, our DFT code for the band edges and the permittivity, and pydefect 0.10.1 for the correction", "known_error": "Twenty-four acceptors' levels were 0.26 eV from measured ones on average, and mostly too deep; formation energies were 0.5 eV off for Schottky and Frenkel pairs, nearly all in halides, and a like calculation of neutral oxygen vacancies was 0.8 eV off. All those tests but the oxygen vacancies' had VASP's energies for the supercells, and not our DFT code's. The cells weren't relaxed again in our DFT code, which would usually change the energies only slightly."}, "notes": ["Charges from +1 to −1 were calculated, in a supercell of 54 atoms whose images lie 10.2 Å apart. There, at one mean-value k-point, away from Γ, VASP relaxed eleven defect structures with PBEsol, and then, with r²SCAN, the best at each charge that the defect held. A relaxation stops, often at its first step in the second functional, once it is predicted to gain under 4 meV more in the first or 8 meV in the second, and that gain is counted. One that runs out of steps may have up to 50 meV left. The size correction (after Kumagai and Oba) uses a static permittivity of 12 to 83 by axis. Of two sites it is on the one that is lowest at a charge of −1, by 0.01 eV in PBEsol. Its other charges were started only there, and on another site its levels may differ.", "N₂ and O₂ are taken as no richer than at 1000 K and 1 bar, and all else is at 0 K.", "Only the nearest neighbours are listed, so longer bonds may be left out.", "The remaining notes are on the crystal's structure and ground state.", "Without spin–orbit coupling, the gap in r²SCAN of a compound of Pb, Bi or Po can be far wider than the real one, as it is in PbTe and Bi₂Te₃.", "With spin–orbit coupling a gap in r²SCAN is usually too narrow, so it needn't be nearer the real one than the gap without."], "structure": {"cell": {"a": 13.566, "b": 4.101, "c": 9.581, "beta": 123.17}, "sites": [["Sr", "4i", 0.1069, 0, 0.3977], ["Bi", "4i", 0.3086, 0, 0.8624], ["O", "4i", 0.3126, 0, 0.6479], ["Se", "2a", 0, 0, 0], ["Se", "4i", 0.3714, 0, 0.2858]], "relaxed_in": "r²SCAN", "starting_structure": "a measured one from the Crystallography Open Database"}, "values": {"host_band_gap_eV": 1.69, "stable_charges": [1, -1], "transition_levels": [{"charges": "+1/-1", "above_valence_band_eV": null, "below_conduction_band_eV": null}], "formation_energy_with_fermi_level_at_valence_band_top_eV": {"+1": null, "-1": 3.86}, "formation_energy_with_fermi_level_in_mid_gap_eV": 3.01, "growth_for_these_energies": {"favours_the_defect": "most", "chemical_potentials_from_elements_at_0_K_eV": {"N": -1.03, "Se": -1.03}, "in_equilibrium_with": ["elemental Bi", "N₂ gas at 1000 K and 1 bar", "solid SrSe from the Materials Project", "solid Sr₂Bi₂O₅ from the Materials Project"]}}, "ground_state": {"method": "r²SCAN", "program": "our DFT code", "energy_above_hull_meV_per_atom": 0, "magnetic_order": "none"}, "notes_on_the_results": {"notes": ["Aligned by the mean electrostatic potential, HSE06's valence-band top lies 0.18 eV below r²SCAN's, and its conduction-band bottom 0.03 eV above r²SCAN's, whose gap is 1.48 eV with the supercell's settings. These values leave out spin–orbit coupling, which narrows the ground state's gap by 0.45 eV. Unless it is said below, a deep level stays put while those edges move, so its depth changes by that edge's shift.", "The formation energies and levels are from single points in our DFT code with r²SCAN, at the same k-point, on the structures that VASP relaxed: the perfect cell's and the defect's at charges of +1 and −1. The elements' energies are our DFT code's too, as the chemical potentials are. The structures, the spins and the orbitals that decide which states count are VASP's. So are r²SCAN's own gap and band edges above.", "At a charge of −1, it has 4 Bi at 2.24 to 3.15 Å, 1 Sr at 2.81 Å and 2 O at 3.19 Å, where Se had 4 Bi at 2.99 Å, 2 Sr at 3.25 Å and 4 O at 3.56 Å (of which 1 Sr is now 3.57 Å away and 2 O are now 3.82 Å away), and lies 0.4 Å off the site. At a charge of +1, it has 3 Bi at 2.19 to 3.19 Å, 2 Sr at 2.84 to 3.40 Å and 2 O at 3.19 Å, where Se had 4 Bi at 2.99 Å, 2 Sr at 3.25 Å and 4 O at 3.56 Å (of which 1 Bi is now 3.33 Å away and 2 O are now 3.82 to 3.86 Å away), and lies 0.4 Å off the site, and one Se atom has moved 0.9 Å towards the defect's site, and two Se have formed a bond of 2.45 Å.", "With two or more holes, this defect may have a lower structure than the search found, since the atoms around it can then bond or move in more ways than were tried. So the values that this is likeliest to change aren't given, and the others are for the structures that were found.", "The remaining notes are on the crystal's structure and ground state.", "The crystal's relaxation began in space group P2_1/c with 18 atoms in the primitive cell, and ended within 0.03 Å of the higher symmetry of space group C2/m."]}, "run_times": {"this_property": ["Our DFT code, r²SCAN single point, 4 runs: from 8 s (9 atoms, 48 k-points) to 66 s (54 atoms, 1 k-point) on 4 vCPUs, summing to 2.1 min.", "Our DFT code, HSE06 single point with band energies (9 atoms, 81 k-points, bands at 5 k-points): 2.6 min on 16 vCPUs (AMD EPYC).", "Our DFT code, r²SCAN single point with band energies (9 atoms, 108 k-points, bands at 4 k-points): 24 s on 4 vCPUs (AMD EPYC).", "Our DFT code, r²SCAN DFPT Γ-point phonons, permittivity and Born charges with their ground state (9 atoms, 81 k-points, 375-point k-mesh for the density and further k-points of its own for the field's response): 1.9 min on 16 vCPUs (AMD EPYC).", "pydefect, finite-size charge corrections, 18 runs: 2 to 8 s each on 4 vCPUs (AMD EPYC), summing to 60 s.", "Its runs, timed or not, include those on the perfect crystal, and any on an element, but not those behind its hull of competing phases."]}}